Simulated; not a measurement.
{"formula": "NaAlI4", "space_group": "Pnma", "property": "band gap", "method": {"name": "HSE06, without phonons or spin–orbit coupling, but for the values that name the coupling", "program": "dft"}, "notes": ["HSE06's band edges were sought on its k-mesh, at points where the ground state's bands lie at or near their edges, and where its own levels pointed to a narrower gap. So a place that symmetry doesn't fix is usually taken from those bands, and is only rough.", "The change that spin–orbit coupling makes to the gap is from HSE06 made self-consistent with it.", "HSE06's band edges weren't searched for again with the coupling, so its gap with that may really be narrower.", "Coordinates of k are in the reciprocal axes of the conventional cell."], "caution": "The crystal's structure or ground state is in some doubt; see the notes after the results.", "values": {"band_gap_eV": 4.49, "gap_type": "indirect, but nearly direct", "valence_top_at": "Γ", "conduction_bottom_at": "near k = (0.33, 0, 0.27)", "least_direct_gap_eV": 4.51, "least_direct_gap_at": "Γ", "band_gap_with_spin_orbit_eV": 4.28, "least_direct_gap_with_spin_orbit_eV": 4.29}, "structure": {"cell": {"a": 14.714, "b": 8.063, "c": 8.014}, "sites": [["Na", "4c", 0.1523, 0.25, 0.0532], ["Al", "4c", 0.3986, 0.25, 0.3026], ["I", "4c", 0.0367, 0.25, 0.3855], ["I", "4c", 0.4483, 0.25, 0.6075], ["I", "8d", 0.2023, 0.4987, 0.7399]], "relaxed_in": "r²SCAN+rVV10", "starting_structure": "a measured one from the Crystallography Open Database"}, "ground_state": {"method": "r²SCAN+rVV10", "program": "dft", "energy_above_hull_meV_per_atom": 0, "band_gap_eV": 3.95, "band_gap_with_spin_orbit_eV": 3.79, "magnetic_order": "none"}, "notes_on_the_results": {"notes": ["At their nearest, the two edges' k-points lie 0.25 Å⁻¹ apart.", "The remaining notes are on the crystal's structure and ground state.", "The ground state's band edges weren't searched for again with spin–orbit coupling, so its gap with that may be too wide."], "on_the_method": {"known_error": "In our tests on ten ionic halides to which it gave 4 to 6 eV, HSE06 was 1.1 to 2.6 eV narrower than the measured band gap."}}, "run_times": {"this_property": ["HSE06 single point with band energies, 2 runs (24 atoms): 18 s (4 k-points, bands at 1 k-point) and 30 s (8 k-points, bands at 5 k-points) on 32 vCPUs (AMD EPYC).", "HSE06+SOC single point with band energies (24 atoms, 4 k-points, bands at 1 k-point): 67 s on 32 vCPUs (AMD EPYC).", "Together these used 61 vCPU-minutes."]}}